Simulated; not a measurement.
{"formula": "Mo2N", "space_group": "P6_3/mmc", "property": "electric field gradients and quadrupole couplings", "method": {"name": "r²SCAN", "program": "dft", "known_error": "In our tests on 74 crystals, 83 quadrupole couplings of various elements lay typically 10% from the measured ones, and within 25% four times in five, though small ones can be far off."}, "notes": ["The gradients are for atoms at rest. Vzz is the tensor's principal value of largest size. A coupling is the size of eQVzz/h, for the isotope's tabulated quadrupole moment Q (Stone, IAEA, INDC(NDS)-0833, 2021)."], "caution": "Some of these results are doubtful; see the notes after them.", "structure": {"cell": {"a": 2.856, "c": 10.208}, "sites": [["Mo", "4f", "1/3", "2/3", 0.6128], ["N", "2c", "1/3", "2/3", 0.25]], "relaxed_in": "r²SCAN", "starting_structure": "a guess, made by putting other elements into another crystal's structure, and relaxing or resizing it with learned potentials"}, "values": {"sites": {"Mo": {"Vzz_1e21_V_per_m2": -2.74, "asymmetry": 0.0, "isotope": "95Mo", "quadrupole_coupling_size_MHz": 1.46, "highest_NQR_line_MHz": 0.437}, "N": {"Vzz_1e21_V_per_m2": 0.41, "asymmetry": 0.0, "Vzz_axis": "along c", "isotope": "14N", "quadrupole_coupling_size_MHz": 0.203, "highest_NQR_line_MHz": 0.152}}}, "ground_state": {"method": "r²SCAN", "program": "dft", "energy_above_hull_meV_per_atom": 19, "magnetic_order": "none"}, "notes_on_the_results": {"notes": ["By Löwdin's projections, N's p orbital along the axis of Vzz holds 1.37 electrons, and the two across it 1.38 each on average. These counts move charge from anions to cations, so they compare only between sites with like neighbours, and to about 0.03 electron. In our tests an imbalance of under 0.2 electron followed the gradient poorly.", "At Mo, a coarser mesh of k-points may change the gradient by up to a quarter, or by 0.04 × 10²¹ V/m² where it is small."]}, "run_times": {"this_property": ["r²SCAN single point with electric field gradients, 2 runs (6 atoms): 7 s (3,388 k-points) and 12 s (6,728 k-points) on 4 vCPUs (AMD EPYC).", "r²SCAN single point (6 atoms, 1,445 k-points): 5 s on 4 vCPUs (AMD EPYC).", "Together these used 96 vCPU-seconds."]}}